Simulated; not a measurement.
{"formula": "CuTaS3", "space_group": "Pnma", "property": "effective masses", "method": {"name": "r²SCAN without spin–orbit coupling or phonons, as the bare bands' conductivity masses, averaged over each edge's carriers at 300 K", "program": "The DFT code and BoltzTraP2 26.3.1"}, "notes": ["A carrier's mass is the harmonic mean over directions.", "The distance to the next band is the least at one k-point, among the states within 0.1 eV of the edge.", "Coordinates of k are in the reciprocal axes of the conventional cell.", "The remaining notes are on the crystal's structure and ground state.", "r²SCAN puts Cu's and Ag's filled d levels too high, so such a compound's gap is typically 0.6 to 1.1 eV too narrow, and can close."], "caution": "Some of these results are doubtful; see the notes after them.", "structure": {"cell": {"a": 9.555, "b": 3.509, "c": 11.871}, "sites": [["Cu", "4c", 0.2289, 0.25, 0.2138], ["Ta", "4c", 0.3937, 0.25, 0.8679], ["S", "4c", 0.2765, 0.25, 0.4011], ["S", "4c", 0.4196, 0.25, 0.0985], ["S", "4c", 0.4164, 0.25, 0.6765]], "relaxed_in": "r²SCAN", "starting_structure": "a measured one from the Crystallography Open Database"}, "values": {"electron_mass_mₑ": 1.4, "electron_masses_by_direction_mₑ": {"along b": 0.66, "along a": 2.0, "along c": 10}, "electron_density_of_states_mass_mₑ": 2.8, "effective_density_of_conduction_states_at_300_K_per_cm3": 1.2e+20, "conduction_bottom_at": "near k = (0, 0, 0.39)", "distance_to_the_next_conduction_band_eV": 0.0, "hole_mass_mₑ": 1.6, "hole_masses_by_direction_mₑ": {"along a": 0.84, "along b": 1.7, "along c": 7.8}, "hole_density_of_states_mass_mₑ": 3.4, "effective_density_of_valence_states_at_300_K_per_cm3": 1.6e+20, "valence_top_at": "near k = (0, 0.06, 0)", "distance_to_the_next_valence_band_eV": 0.0}, "ground_state": {"method": "r²SCAN", "program": "dft", "energy_above_hull_meV_per_atom": 0, "magnetic_order": "none"}, "notes_on_the_results": {"notes": ["The gap of these bands, 0.62 eV, is well under HSE06's with spin–orbit coupling, 1.15, so their edges may be other states than the real ones, or have other shapes."], "on_the_method": {"known_error": "These bands' gap is far from HSE06's, which our tests don't cover, and a light band's mass can then be off by a factor of two or more."}}, "run_times": {"this_property": ["r²SCAN single point with band energies, 6 runs (20 atoms, 56 k-points): from 10 s (bands at 36 k-points) to 37 s (bands at 320 k-points) on 16 vCPUs (AMD EPYC), summing to 2.4 min.", "r²SCAN single point with band energies (20 atoms, 56 k-points, bands at 1 k-point): 17 s on 4 vCPUs (AMD EPYC).", "BoltzTraP2, band interpolation and Boltzmann transport (20 atoms, 13 bands, 458 irreducible k-points): 14 s on 4 vCPUs (AMD EPYC).", "Together these used 40 vCPU-minutes."]}}